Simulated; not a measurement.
{"formula": "SrCa2ZnSe4", "space_group": "Cmcm", "property": "spin–orbit splittings at the band edges", "method": {"name": "r²SCAN with spin–orbit coupling", "program": "dft", "known_error": "In our tests on 11 semiconductors with no atom heavier than tellurium, r²SCAN's split-off energies were typically 5% under the measured ones (in Carrier and Wei, arXiv:cond-mat/0403409), while its gaps are usually too narrow, and its spin splittings have had only one test against measurement (Sakano et al., arXiv:1205.3005)."}, "notes": ["The bands, and so the gap, were made self-consistent with spin–orbit coupling, with no atom moved.", "The crystal has an inversion, which with time reversal keeps every level twofold, so no band's spins are split.", "Coordinates of k are in the reciprocal axes of the conventional cell.", "The remaining notes are on the crystal's structure and ground state.", "The gap in r²SCAN+rVV10 is typically 20 to 30% too narrow, by our tests."], "structure": {"cell": {"a": 4.128, "b": 13.874, "c": 14.477}, "sites": [["Sr", "4c", 0, 0.1176, 0.25], ["Ca", "8f", 0, 0.3697, 0.0544], ["Zn", "4c", 0, 0.8434, 0.25], ["Se", "4a", 0, 0, 0], ["Se", "4c", 0, 0.445, 0.25], ["Se", "8f", 0, 0.2695, 0.6224]], "relaxed_in": "r²SCAN+rVV10", "starting_structure": "a calculated one from the Alexandria database"}, "values": {"r²SCAN_gap_without_the_coupling_eV": 2.27, "r²SCAN_gap_with_the_coupling_eV": 2.21, "valence_top_at": "Γ", "conduction_bottom_at": "zone-boundary point k = (0, 1, 0)", "valence_spin_splitting_meV": 0, "valence_spin_splitting_coefficient_α_eV_Å": 0, "conduction_spin_splitting_meV": 0, "conduction_spin_splitting_coefficient_α_eV_Å": 0}, "ground_state": {"method": "r²SCAN+rVV10", "program": "dft", "energy_above_hull_meV_per_atom": 68, "magnetic_order": "none"}, "notes_on_the_results": {"notes": ["Without the coupling, neither edge is a threefold level that lies clear of the other bands, so no split-off energy is given."]}, "run_times": {"this_property": ["r²SCAN single point, 2 runs (16 atoms): 15 s (24 k-points) and 26 s (96 k-points) on 4 vCPUs (AMD EPYC).", "r²SCAN single point with band energies (16 atoms, 24 k-points, bands at 60 k-points): 13 s on 16 vCPUs (AMD EPYC).", "r²SCAN single point with band energies (16 atoms, 24 k-points, bands at 10 k-points): 20 s on 4 vCPUs (AMD EPYC).", "r²SCAN+SOC single point with band energies (16 atoms, 24 k-points, with a search for the band edges over many further k-points): 22 s on 16 vCPUs (AMD EPYC).", "Together these used 13 vCPU-minutes."]}}